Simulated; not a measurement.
{"formula": "BaAg2TiSe3S", "space_group": "P1", "property": "band gap under pressure", "method": {"name": "r²SCAN+rVV10, from cells of slightly less and more volume with the shape and atoms relaxed, at 0 K", "program": "dft", "known_error": "In our tests of r²SCAN on nine mostly stiff crystals without moments, the gap's dE/d ln V was on average 1.0 eV from the measured one and its dE/dP 7 meV per GPa, though a soft crystal's error per GPa can be many times that."}, "notes": ["The remaining notes are on the crystal's structure and ground state.", "r²SCAN+rVV10 puts Cu's and Ag's filled d levels too high, so such a compound's gap is typically 0.6 to 1.1 eV too narrow, and can close."], "caution": "The crystal's structure or ground state is in some doubt; see the notes after the results.", "values": {"gap_slope_with_pressure_meV_per_GPa": -43.5, "gap_slope_with_log_volume_eV": 1.71, "least_direct_gap_slope_with_log_volume_eV": 1.44, "hydrostatic_bulk_modulus_GPa": 39.4}, "structure": {"cell": {"a": 6.347, "b": 6.48, "c": 6.613, "alpha": 100.71, "beta": 117.88, "gamma": 108.89}, "sites": [["Ag", "1a", 0, 0, 0], ["Ag", "1a", -0.0016, 0.2617, 0.3967], ["Ba", "1a", 0.4506, 0.6721, 0.1869], ["Ti", "1a", 0.5043, 0.1994, 0.7083], ["Se", "1a", 0.0937, 0.8531, 0.358], ["Se", "1a", 0.5107, 0.1739, 0.0706], ["Se", "1a", 0.5063, 0.5663, 0.6892], ["S", "1a", 0.8647, 0.2025, 0.7171]], "relaxed_in": "r²SCAN+rVV10", "starting_structure": "a calculated one from the Open Quantum Materials Database"}, "ground_state": {"method": "r²SCAN+rVV10", "program": "dft", "energy_above_hull_meV_per_atom": 47, "band_gap_eV": 0.73, "magnetic_order": "none"}, "notes_on_the_results": {"notes": ["With 2% less and more volume (steps of 0.02 in ln V), and the shape and atoms relaxed, the pressure changes by +0.83 and −0.75 GPa, which is a bulk modulus of 39.4 GPa. Each 1% of volume changes a by 0.23%, b by 0.44% and c by 0.34%, and the angles too.", "The r²SCAN+rVV10 gap changes by −35 meV when squeezed and by +33 meV when stretched, so dE/d ln V is 1.71 eV and dE/dP is −43.5 meV per GPa.", "The least direct gap changes by −30 meV when squeezed and by +28 meV when stretched, so its dE/d ln V is 1.44 eV and its dE/dP is −36.5 meV per GPa.", "The remaining notes are on the crystal's structure and ground state.", "The crystal's relaxation moved far from the starting structure."]}, "run_times": {"this_property": ["r²SCAN+rVV10 relaxation in a fixed cell, 9 runs (8 atoms, 6×6×6 k-mesh): from 28 s (4 steps) to 51 s (5 steps) on 16 vCPUs (AMD EPYC), summing to 6.0 min.", "r²SCAN+rVV10 single point with band energies, 3 runs (8 atoms, 5×5×5 k-mesh, bands at 107 k-points): 16 to 19 s each on 16 vCPUs (AMD EPYC), summing to 53 s.", "Together these used 1.8 vCPU-hours."]}}